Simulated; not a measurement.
{"formula": "RbH2SeI", "space_group": "Pmma", "property": "one free layer's structure and bands, and the energy to peel it off the crystal", "method": {"name": "r²SCAN+rVV10, with HSE06 for the gap that is marked so", "program": "dft", "known_error": "In our tests its exfoliation energies lay within the wide scatter of measurements for three crystals and 35% under the one measurement for a fourth, the gaps of 11 monolayers were on average a fifth narrower than tunnelling spectra give on a substrate (which itself narrows them), and the ionisation energies of three dichalcogenides were within 0.15 eV of the usual values on a substrate, so that with the narrow gaps their affinities came out 0.4 to 0.6 eV too large, while wide-gap BN's ionisation energy was 1.5 eV too small. Those tests were all without HSE06."}, "notes": ["The layers touch through hydrogen atoms and may be held by hydrogen bonds, which hold none of the crystals in our tests.", "The layer's other figures leave out spin–orbit coupling.", "The shortest contact between the crystal's layers is H–I.", "The layer was relaxed with about 14 Å of vacuum between its images, keeping its symmetry, and wasn't tested for distortions or unstable vibrations. Its cell is converged to about 0.3% by its stress, with any steps made between relaxations in fixed cells.", "The space group and the ground state are the bulk crystal's, as are the sizes of the errors in the later notes, though their warnings about the method hold for the layer too.", "The remaining notes are on the crystal's structure and ground state.", "The gap in r²SCAN+rVV10 is typically 20 to 30% too narrow, by our tests.", "With spin–orbit coupling a gap in r²SCAN+rVV10 is usually too narrow, so it needn't be nearer the real one than the gap without."], "caution": "Some of these results are doubtful; see the notes after them.", "values": {"exfoliation_energy_meV_per_Å2": 13.0, "exfoliation_energy_meV_per_atom": 69, "layer_band_gap_eV": 4.19, "layer_gap_is_direct": true, "layer_valence_top_at": "Γ", "layer_conduction_bottom_at": "Γ", "layer_band_gap_hse06_eV": 4.49, "layer_band_gap_with_spin_orbit_eV": 3.94, "layer_ionisation_energy_eV": 5.47, "layer_electron_affinity_eV": 1.28, "layer_magnetic_order": "none", "layer_thickness_between_outermost_nuclei_Å": 7.28, "layer_strain_when_freed_percent": {"least": -4.9, "greatest": 3.2}, "layer_spacing_in_the_crystal_Å": 5.87, "shortest_contact_between_layers_Å": 2.74}, "structure": {"free_layer": {"layer_group_in_its_standard_setting": "pmma", "cell": {"a": 5.143, "b": 10.151, "gamma": 90.0}, "columns": ["element", "x", "y", "height_Å"], "atoms": [["Rb", 0.0, 0.0, 0.0], ["Rb", 0.0, 0.5, 0.0], ["H", 0.2039, 0.25, -3.639], ["H", 0.7961, 0.25, -3.639], ["H", 0.2039, 0.75, 3.639], ["H", 0.7961, 0.75, 3.639], ["Se", 0.0, 0.25, -2.609], ["Se", 0.0, 0.75, 2.609], ["I", 0.5, 0.75, -0.177], ["I", 0.5, 0.25, 0.177]], "relaxed_in": "r²SCAN+rVV10"}, "bulk_crystal": {"cell": {"a": 9.832, "b": 5.41, "c": 5.874}, "sites": [["Rb", "2a", 0, 0, 0], ["H", "4k", 0.25, 0.1976, 0.3616], ["Se", "2e", 0.25, 0, 0.5369], ["I", "2f", 0.25, 0.5, -0.0125]], "relaxed_in": "r²SCAN+rVV10", "starting_structure": "a calculated one, made by putting other elements into a structure from the Materials Project or the Crystallography Open Database and relaxing it with the learned potential PET-OMat"}}, "ground_state": {"method": "r²SCAN+rVV10", "program": "dft", "energy_above_hull_meV_per_atom": 35, "magnetic_order": "none"}, "notes_on_the_results": {"notes": ["Where the edges lie is less sure than the gap, since other valleys may come close.", "In HSE06, by the DFT code, at the same positions and without spin–orbit coupling, the layer's gap is 4.49 eV, direct or nearly so. The crystal's gap in HSE06 is 4.56 eV.", "In the DFT code's r²SCAN+rVV10, the layer's gap is 3.94 eV with spin–orbit coupling and 4.19 eV without.", "The lowest empty level lies so near the vacuum's that it may be a diffuse state, which spreads out from the layer's faces. Its depth, and so the gap and the affinity, can depend much on the functional.", "The remaining notes are on the crystal's structure and ground state.", "The crystal's relaxation moved far from the starting structure."]}, "run_times": {"this_property": ["r²SCAN+rVV10 single point, 12 runs (10 atoms): from 10 s (75 k-points) to 30 s (8 k-points, cell with vacuum) on 4 vCPUs (Intel Xeon), summing to 3.8 min.", "r²SCAN+rVV10 relaxation in a fixed cell, 7 runs (10 atoms): from 7 s to 20 s (both of those: 15 k-points, cell with vacuum, 5 steps) on 16 vCPUs, summing to 95 s.", "r²SCAN+rVV10 single point with band energies, 2 runs (10 atoms, bands at 36 k-points, cell with vacuum): 15 s (12 k-points) and 26 s (15 k-points) on 16 vCPUs.", "r²SCAN+rVV10 single point with band energies, 2 runs (10 atoms, bands at 8 k-points, cell with vacuum): 42 s (12 k-points) and 45 s (15 k-points) on 4 vCPUs (Intel Xeon).", "HSE06 single point with band energies (10 atoms, 6 k-points, bands at 1 k-point, cell with vacuum): 16 s on 32 vCPUs (Intel Xeon).", "HSE06 single point with band energies (10 atoms, 18 k-points, bands at 2 k-points): 10 s on 16 vCPUs (Intel Xeon).", "r²SCAN+rVV10+SOC single point with band energies, 2 runs (10 atoms, 8 k-points, cell with vacuum): 30 s (bands at 13 k-points) and 39 s (with a search for the band edges over many further k-points) on 16 vCPUs (Intel Xeon).", "Together these used 87 vCPU-minutes."]}}